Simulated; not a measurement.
{"formula": "BaAgScS3", "space_group": "Pnma", "property": "spin–orbit splittings at the band edges", "method": {"name": "r²SCAN with spin–orbit coupling", "program": "dft", "known_error": "In our tests on 11 semiconductors with no atom heavier than tellurium, r²SCAN's split-off energies were typically 5% under the measured ones (in Carrier and Wei, arXiv:cond-mat/0403409), while its gaps are usually too narrow, and its spin splittings have had only one test against measurement (Sakano et al., arXiv:1205.3005)."}, "notes": ["The bands, and so the gap, were made self-consistent with spin–orbit coupling, with no atom moved.", "The crystal has an inversion, which with time reversal keeps every level twofold, so no band's spins are split.", "The remaining notes are on the crystal's structure and ground state.", "r²SCAN puts Cu's and Ag's filled d levels too high, so such a compound's gap is typically 0.6 to 1.1 eV too narrow, and can close."], "structure": {"cell": {"a": 13.721, "b": 4.006, "c": 10.132}, "sites": [["Ag", "4c", 0.0047, 0.25, 0.0959], ["Ba", "4c", 0.2651, 0.25, 0.5464], ["Sc", "4c", 0.4837, 0.25, 0.838], ["S", "4c", 0.1073, 0.25, 0.8612], ["S", "4c", 0.136, 0.25, 0.2666], ["S", "4c", 0.4097, 0.25, 0.0684]], "relaxed_in": "r²SCAN", "starting_structure": "a calculated one from the Open Quantum Materials Database"}, "values": {"r²SCAN_gap_without_the_coupling_eV": 1.26, "r²SCAN_gap_with_the_coupling_eV": 1.26, "valence_top_at": "Γ", "conduction_bottom_at": "Γ", "valence_spin_splitting_meV": 0, "valence_spin_splitting_coefficient_α_eV_Å": 0, "conduction_spin_splitting_meV": 0, "conduction_spin_splitting_coefficient_α_eV_Å": 0}, "ground_state": {"method": "r²SCAN", "program": "dft", "energy_above_hull_meV_per_atom": 22, "magnetic_order": "none"}, "notes_on_the_results": {"notes": ["Without the coupling, neither edge is a threefold level that lies clear of the other bands, so no split-off energy is given."]}, "run_times": {"this_property": ["r²SCAN+SOC single point with band energies (24 atoms, 20 k-points, with a search for the band edges over many further k-points): 29 s on 16 vCPUs (AMD EPYC)."]}}